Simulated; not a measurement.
{"formula": "Mg2Pd8Si", "space_group": "Immm", "property": "Bader charges", "method": {"name": "r²SCAN, with Bader's analysis of the density", "program": "our DFT code", "known_error": "In our tests on over 100 crystals, our DFT code's and VASP's mean charges of an element differed by 0.01 e in the median, and by about 0.3 e at most, in perchlorates, where our DFT code's match a calculation with all the electrons."}, "notes": ["Sites are numbered by element in the order of the structure's list, and are given only where an element's atoms differ by 0.05 e or more.", "A Bader charge is not an oxidation state: in a salt it's usually smaller, and in an alloy it also counts how the atoms share the space.", "Our own script averages the atoms' charges, and gives any maximum of the density on a bond between two like atoms of a non-metal or metalloid to those atoms.", "Electrons between the atoms, as in an electride, count as an atom's unless the density has a maximum there."], "structure": {"cell": {"a": 4.44, "b": 5.694, "c": 13.321}, "sites": [["Mg", "4i", 0, 0, 0.1902], ["Pd", "4g", 0, 0.2487, 0], ["Pd", "4j", 0.5, 0, 0.318], ["Pd", "8l", 0, 0.2605, 0.3661], ["Si", "2c", 0.5, 0.5, 0]], "relaxed_in": "r²SCAN", "starting_structure": "a calculated one from the Alexandria database"}, "values": {"mean_charges_e": {"Mg": 1.61, "Pd": -0.55, "Si": 1.2}, "charges_of_unlike_sites_e": {"Pd1": -0.35, "Pd2": -0.51, "Pd3": -0.68}, "mean_basin_volumes_Å3": {"Mg": 5.4, "Pd": 18.5, "Si": 9.4}}, "ground_state": {"method": "r²SCAN", "program": "our DFT code", "energy_above_hull_meV_per_atom": 48, "magnetic_order": "none"}, "run_times": {"this_property": ["Our DFT code, r²SCAN single point with Bader charges (11 atoms, 540 k-points): 33 s on 4 vCPUs (AMD EPYC)."]}}